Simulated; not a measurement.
{"title": "Condensation, on hydroxylated α-Al₂O₃(0001), with 15.3 bridging OH per nm²: first SiCl₄ binds at O–H and loses Cl as HCl; then H₂O replaces the grafted group's Cl with OH, releasing HCl (three times); and in this step the grafted group loses OH as H₂O to another O–H", "sort": "condensation", "process": "Steps of this sort occur in a film's cross-linking during atomic layer deposition. These molecules and this surface are one of many combinations that were calculated for comparison, and need not be a working process.", "equation": "O–H* + O–Si(OH)₃* → (O)₂Si(OH)₂* + H₂O", "notation": "A star marks what is bound to the surface. The atoms before a grafted atom count the surface's hydrogens that its ligands have taken, and it may be bonded to more.", "surface": "hydroxylated α-Al₂O₃(0001), with 15.3 bridging OH per nm², carrying the product of O–H* + SiCl₄ → O–SiCl₃* + HCl, and then of O–SiCl₃* + H₂O → O–SiCl₂(OH)* + HCl, and then of O–SiCl₂(OH)* + H₂O → O–SiCl(OH)₂* + HCl, and then of O–SiCl(OH)₂* + H₂O → O–Si(OH)₃* + HCl. Its Si atom is bonded to one O of the face's own", "molecules": ["SiCl₄, silicon tetrachloride", "H₂O, water"], "series": [{"series": "on several surfaces: first SiCl₄ binds at X–H and loses Cl as HCl; then H₂O replaces the grafted group's Cl with OH, releasing HCl (three times); and in this step the grafted group loses OH as H₂O to another X–H", "what_changes": "the surface", "here": "hydroxylated α-Al₂O₃(0001), with 15.3 bridging OH per nm²"}, {"series": "on hydroxylated α-Al₂O₃(0001), with 15.3 bridging OH per nm²: first MCl₄ binds at O–H and loses Cl as HCl; then H₂O replaces the grafted group's Cl with OH, releasing HCl (three times); and in this step the grafted group loses OH as H₂O to another O–H", "what_changes": "the central atom M", "here": "Si"}], "method": {"slab": "The slab was cut from the bulk crystal, with 4 Al–O₃–Al layers, of which the lowest is held. Each outer Al was replaced by three H. Its back is bare and relaxed. The cell has r²SCAN+rVV10's own lattice constants. For this record DFT relaxed all but the 35 held atoms of the slab's 160 (Al₄₉SiH₂₃O₈₇), in a periodic cell of 12.58 by 12.58 Å at 120° (1.37 nm²) that is 22.5 Å high. Any DFT that went into making the slab beforehand, as for its lattice constants, was done in our DFT code, another plane-wave PAW code.", "dft": "Plane-wave PAW DFT in VASP 6.6.1, with a cutoff of 500 eV, the Γ point alone, Gaussian smearing of 0.01 eV and a dipole correction. Each gas is one molecule in a box, at the same cutoff. The PAW datasets are VASP's Al, H_GW, O_GW_new and Si, whose projectors are applied in real space on slabs. Structures were converged on r²SCAN+rVV10's own forces, to 0.03 eV/Å unless a doubt says otherwise, by our optimiser, in which a learned potential only chooses the next point. Each energy is then a single point from a fresh start, with its total moment held at a whole number. Where a closed shell on a slab had orbitals that polarise easily, or a narrow gap, a start with opposed moments was tried too, and a triplet if that won, if the gap was narrow or, in r²SCAN+rVV10, if one atom had filled and empty levels close together. A molecule with a small gap was tried at other total moments. Other methods began from r²SCAN+rVV10's moments, and on a slab kept an open shell's total. The lowest state is given, and that search can miss a lower one. The values in HSE06-D3(BJ), rev-vdW-DF2 and RPBE are such single points on r²SCAN+rVV10's structures, and not those methods' own minima or saddles. RPBE has no dispersion term, so can put a state that dispersion binds, as it does a large adsorbed molecule, far too high. Short launches in RPBE start each run, seed its spins, and print the charges of r²SCAN+rVV10's orbitals, which they then hold still. Their energies and forces, of which VASP can warn, aren't used.", "search": "Paths were searched with the potential PET-MAD (PET-MAD-S 1.6, learned from r²SCAN without spin), with D3(BJ) added. From 27 choices of reacting atoms it relaxed 224 poses with the bonds half made, tried to climb from 39 of them to saddles, and drove the bonds from 20 other starts, and found 41 paths, repeats included. The choices were of these sorts: at an OH bonded to two Al, with that group's own hydrogen; at an OH bonded to two Al, with the proton of a neighbour, an OH bonded to two Al. A second learned potential made 181 further searches for saddles. The path that is given began as the second potential's proposal. 10 of the lowest paths were then tried in DFT. The record gives one that runs downhill from the gas if there is one, and otherwise the lowest, preferring those without side reactions. Each saddle has a negative curvature in DFT, and was followed down on both sides. A lower path, or another reaction altogether, may exist.", "zero_point_terms": "They are harmonic, from the vibrations of 16 atoms at and around the reacting bonds, with all the others held. Each is for r²SCAN+rVV10's own states, and needn't suit a method whose value is between others. DFT's are from central differences of 0.03 Å, which soften the turning of an X–H, so that a free H₂'s or HF's reads up to about 200i cm⁻¹. "}, "known_errors": ["This sort of step hasn't been checked against measurements. Where 17 of our saddles' energies from the gas were set against experiments, mostly for small molecules on silicon and metals, r²SCAN+rVV10 was off by 0.38 eV on average (70% of their mean size), and too low in 16. On the same structures the error was 0.30 eV (55%) in rev-vdW-DF2, 0.28 eV (51%) in RPBE. These checks, and any counts of repeated searches, are from calculations in our DFT code, another code. On our DFT code's structures for 81 cases, VASP's barriers and energies differed from that code's by a mean 0.016 eV in r²SCAN+rVV10 (1.4% of their mean size), by 0.009 eV or less in HSE06-D3(BJ) and RPBE (under 1%), and by 0.031 eV in rev-vdW-DF2 (3%). In the 38 quickest of 64 cases that were repeated whole, r²SCAN+rVV10's values differed by a median 0.013 eV (1%). But three of those searches ended with another path or site, and had values up to fourfold, or 1.5 eV, apart.", "In 97 random steps of this kind, searched with one potential, a second search with twice the tries found a path more than 0.1 eV lower, or one with no barrier, in 16, where barriers averaged 0.9 eV. Three slower ones hadn't ended, and neither search can find a mechanism that wasn't among its routes.", "In our DFT code, a finer k-mesh moved barriers and reaction energies by under 0.01 eV on average (under 1%), and by 0.17 eV at most.", "Energies are electronic ones, extrapolated to no smearing, with no zero-point, thermal or entropy terms and no spin–orbit coupling. They hold for this slab and coverage, and the slab's size wasn't varied for this case."], "reacting_bonds": {"site_and_mechanism": "at an OH bonded to two Al, with the proton of a neighbour, an OH bonded to two Al", "bonds_to_form": ["H137–O154", "Si153–O128"], "bonds_to_break": ["O116–H137", "Si153–O154"], "pairs_that_the_search_drew_together": ["H135–O116"], "bonds_free_to_break_or_stay": ["O128–H135"]}, "outcome": "Three saddles were found on the path.", "values": [{"quantity": "barrier", "definition": "The energy of saddle 1 less that of the surface before the step. It's the path's largest rise from a minimum to a later saddle. The path itself starts 0.37 eV above the latter, and no barrier between those two was calculated.", "eV": {"r²SCAN+rVV10": 1.39, "HSE06-D3(BJ)": 1.38, "rev-vdW-DF2": 1.22, "RPBE": 1.29}, "agreement": "The slab's 3 methods with dispersion span 0.17 eV, or 12% of r²SCAN+rVV10's value.", "zero_point_term_to_add_eV": {"r²SCAN+rVV10": -0.13}}, {"quantity": "reverse barrier", "definition": "The energy of saddle 1 less that of the path's end. It's the largest such rise on the way back from the path's end.", "eV": {"r²SCAN+rVV10": 0.66, "HSE06-D3(BJ)": 0.75, "rev-vdW-DF2": 0.57, "RPBE": 0.87}, "agreement": "The slab's 3 methods with dispersion span 0.18 eV, or 27% of r²SCAN+rVV10's value.", "zero_point_term_to_add_eV": {"r²SCAN+rVV10": -0.06}}, {"quantity": "largest rise", "definition": "Each method's own largest rise from one state to a later one, between the reactants and the products, among the states that it calculated. In r²SCAN+rVV10 it's from the surface before the step to the products apart.", "eV": {"r²SCAN+rVV10": 1.39, "HSE06-D3(BJ)": 1.38, "rev-vdW-DF2": 1.25, "RPBE": 1.29}, "agreement": "The slab's 3 methods with dispersion span 0.14 eV, or 10% of r²SCAN+rVV10's value.", "zero_point_term_to_add_eV": {"r²SCAN+rVV10": -0.17}}, {"quantity": "reaction energy", "definition": "The energy of the products apart less that of the surface before the step. It's negative where the step releases energy. The surface after was relaxed from this path's end, and may not be in its lowest form.", "eV": {"r²SCAN+rVV10": 1.39, "HSE06-D3(BJ)": 1.25, "rev-vdW-DF2": 1.25, "RPBE": 0.66}, "agreement": "The slab's 3 methods with dispersion agree on the sign, and span 0.14 eV, or 10% of r²SCAN+rVV10's value. RPBE, without dispersion, has the same sign as r²SCAN+rVV10.", "zero_point_term_to_add_eV": {"r²SCAN+rVV10": -0.17}}, {"quantity": "reaction energy to the lowest product found", "definition": "The same equation's energy, to the lowest product of a separate search over sites and conformers, which a learned potential proposed and DFT relaxed. No path to that product was calculated. This case's series take this value. Its route or site, before it relaxed: at an OH bonded to two Al, with that group's own hydrogen. In it O121 is bonded to Si153, Al107 and Al100; Si153 is bonded to O156, O159, O114, O121 and Al100.", "eV": {"r²SCAN+rVV10": 1.1, "HSE06-D3(BJ)": 0.95, "rev-vdW-DF2": 0.96, "RPBE": 0.42}, "agreement": "The slab's 3 methods with dispersion agree on the sign, and span 0.15 eV, or 14% of r²SCAN+rVV10's value. RPBE, without dispersion, has the same sign as r²SCAN+rVV10."}, {"quantity": "reaction energy before anything leaves", "definition": "The energy of the path's end less that of the surface before the step.", "eV": {"r²SCAN+rVV10": 0.73, "HSE06-D3(BJ)": 0.63, "rev-vdW-DF2": 0.64, "RPBE": 0.41}, "agreement": "The slab's 3 methods with dispersion agree on the sign, and span 0.10 eV, or 14% of r²SCAN+rVV10's value. RPBE, without dispersion, has the same sign as r²SCAN+rVV10.", "zero_point_term_to_add_eV": {"r²SCAN+rVV10": -0.07}}, {"quantity": "desorption energy of what leaves", "definition": "The energy of the products apart less that of the path's end. It includes the surface's relaxation afterwards, and no barrier to it was searched for.", "eV": {"r²SCAN+rVV10": 0.67, "HSE06-D3(BJ)": 0.62, "rev-vdW-DF2": 0.61, "RPBE": 0.25}, "agreement": "The slab's 3 methods with dispersion agree on the sign, and span 0.06 eV, or 9% of r²SCAN+rVV10's value. RPBE, without dispersion, has the same sign as r²SCAN+rVV10.", "zero_point_term_to_add_eV": {"r²SCAN+rVV10": -0.1}}], "rate_constants": {"about": "log₁₀ of rates in s⁻¹ over one saddle at one site, by harmonic transition-state theory. Each takes its method's energies, and r²SCAN+rVV10's quantum vibrations of the atoms that the zero-point terms cover, with those under 50 cm⁻¹ raised to that. The spread is that of the methods with dispersion. It isn't the whole error, since tunnelling, other paths, anharmonic motion and the other atoms' entropy are left out. None is given where a barrier is too low for the theory, or from a molecule that the method binds by under 3kT. They haven't been checked against measurements, and aren't rates of growth or etching.", "tables": [{"of": "From the surface before the step over saddle 1.", "rates": [{"celsius": 100, "log10_per_second": {"r²SCAN+rVV10": -4.5, "HSE06-D3(BJ)": -4.4, "rev-vdW-DF2": -2.1, "RPBE": -3.1}, "spread_in_decades": 2.4}, {"celsius": 200, "log10_per_second": {"r²SCAN+rVV10": -0.8, "HSE06-D3(BJ)": -0.7, "rev-vdW-DF2": 1.1, "RPBE": 0.3}, "spread_in_decades": 1.9}, {"celsius": 300, "log10_per_second": {"r²SCAN+rVV10": 1.6, "HSE06-D3(BJ)": 1.7, "rev-vdW-DF2": 3.2, "RPBE": 2.5}, "spread_in_decades": 1.6}, {"celsius": 400, "log10_per_second": {"r²SCAN+rVV10": 3.3, "HSE06-D3(BJ)": 3.4, "rev-vdW-DF2": 4.6, "RPBE": 4.1}, "spread_in_decades": 1.3}]}, {"of": "Backwards from the path's end over saddle 1. The molecule can desorb instead, so this doesn't rank gases by how readily they react.", "rates": [{"celsius": 100, "log10_per_second": {"r²SCAN+rVV10": 3.4, "HSE06-D3(BJ)": 2.2, "rev-vdW-DF2": 4.6, "RPBE": 0.6}, "spread_in_decades": 2.4}, {"celsius": 200, "log10_per_second": {"r²SCAN+rVV10": 5.0, "HSE06-D3(BJ)": 4.1, "rev-vdW-DF2": 6.0, "RPBE": 2.8}, "spread_in_decades": 1.9}, {"celsius": 300, "log10_per_second": {"r²SCAN+rVV10": 6.0, "HSE06-D3(BJ)": 5.3, "rev-vdW-DF2": 6.8, "RPBE": null}, "spread_in_decades": 1.5}, {"celsius": 400, "log10_per_second": {"r²SCAN+rVV10": 6.8, "HSE06-D3(BJ)": 6.1, "rev-vdW-DF2": 7.4, "RPBE": null}, "spread_in_decades": 1.3}]}]}, "notes": ["HSE06-D3(BJ)'s exact exchange is on VASP's coarser grid (PRECFOCK = Fast). "], "states": {"about": "All of these are r²SCAN+rVV10's, unless a key names another method. An atom's number is its place in the cell, and a bonded neighbour is any atom within about 1.3 times the sum of the covalent radii, which at a saddle can be a mere contact. Energies count from the surface before the step, with any arriving gas far away. An imaginary wavenumber is from DFT's curvature along a direction that the optimiser's model gave, so its size is roughly a lower limit. Stiff vibrations are the harmonic ones above 1300 cm⁻¹, of the atoms around the reacting bonds alone. A slab's gap and edges are those of the whole thin slab at its k-points, surface states and underside included, so they aren't the material's own. Where a molecule has no bound empty level, its LUMO is a state of its box. The dipole is the whole cell's, and is positive where its positive end is on top. Bader's charges are from VASP's smooth valence density, in basins that critic2 found, and in tests lay up to 0.23 e from those of our DFT code (about 6% of Si's, and 10% of H's). ", "in_order": [{"state": "the surface before the step", "is": "a minimum", "energy_eV": 0.0, "lengths_Å": {"H137–O154": 4.71, "Si153–O128": 3.16, "O116–H137": 0.96, "Si153–O154": 1.63, "H135–O116": 2.07, "O128–H135": 0.98}, "stiff_vibrations_per_cm": [3345, 3520, 3531, 3564, 3813], "bonded_neighbours_Å": {"O116": "H137 0.96, Al112 1.82, Al102 1.93", "O128": "H135 0.98, Al109 1.82, Al100 1.94", "H135": "O128 0.98", "H137": "O116 0.96", "Si153": "O156 1.63, O154 1.63, O159 1.64, O114 1.64", "O154": "H155 0.99, Si153 1.63"}, "bader_charges_e": {"O116": -1.46, "O128": -1.51, "H135": 0.68, "H137": 0.62, "Si153": 3.21, "O154": -1.48}, "gap_eV": {"r²SCAN+rVV10": 5.33, "HSE06-D3(BJ)": 6.11}, "band_edges_from_the_vacuum_eV": {"r²SCAN+rVV10": {"highest_filled": -6.6, "lowest_empty": -1.27}, "HSE06-D3(BJ)": {"highest_filled": -7.37, "lowest_empty": -1.26}}, "dipole_e_Å": 0.07}, {"state": "the path's start", "is": "a minimum", "energy_eV": 0.37, "lengths_Å": {"H137–O154": 3.9, "Si153–O128": 3.12, "O116–H137": 0.96, "Si153–O154": 1.66, "H135–O116": 2.09, "O128–H135": 0.97}}, {"state": "saddle 1", "is": "a saddle", "energy_eV": 1.39, "lengths_Å": {"H137–O154": 1.96, "Si153–O128": 1.79, "O116–H137": 0.98, "Si153–O154": 1.75, "H135–O116": 1.16, "O128–H135": 1.36}, "angles_deg": {"O116–H137–O154": 127, "Si153–O154–H137": 113, "O154–Si153–O128": 85, "H135–O128–Si153": 101}, "imaginary_wavenumber_per_cm": 671, "stiff_vibrations_per_cm": [1438, 1711, 3538, 3758, 3794, 3839], "bonded_neighbours_Å": {"O116": "H137 0.98, H135 1.16, Al112 1.92, Al102 2.05", "O128": "Si153 1.79, Al109 1.84, Al100 2.04", "H135": "O116 1.16", "H137": "O116 0.98", "Si153": "O159 1.69, O156 1.71, O114 1.75, O154 1.75, O128 1.79", "O154": "H155 0.96, Si153 1.75"}, "bader_charges_e": {"O116": -1.46, "O128": -1.59, "H135": 0.66, "H137": 0.69, "Si153": 3.23, "O154": -1.45}, "gap_eV": {"r²SCAN+rVV10": 5.25, "HSE06-D3(BJ)": 6.01}, "dipole_e_Å": 0.38}, {"state": "intermediate 1", "is": "a minimum", "energy_eV": 1.21, "lengths_Å": {"H137–O154": 1.6, "Si153–O128": 1.7, "O116–H137": 1.03, "Si153–O154": 1.8, "H135–O116": 1.01, "O128–H135": 2.26}}, {"state": "saddle 2", "is": "a saddle", "energy_eV": 1.22, "lengths_Å": {"H137–O154": 1.37, "Si153–O128": 1.69, "O116–H137": 1.11, "Si153–O154": 1.84, "H135–O116": 0.99, "O128–H135": 2.21}, "angles_deg": {"O116–H137–O154": 159, "Si153–O154–H137": 111, "O154–Si153–O128": 85, "H135–O128–Si153": 90}, "imaginary_wavenumber_per_cm": 266, "stiff_vibrations_per_cm": [1318, 1379, 1948, 3323, 3763, 3769, 3847], "bonded_neighbours_Å": {"O116": "H135 0.99, H137 1.11, Al112 1.92, Al102 2.08", "O128": "Si153 1.69, Al109 1.78, Al100 1.91", "H135": "O116 0.99", "H137": "O116 1.11", "Si153": "O159 1.68, O128 1.69, O156 1.72, O114 1.74, O154 1.84", "O154": "H155 0.96, Si153 1.84"}, "bader_charges_e": {"O116": -1.45, "O128": -1.65, "H135": 0.68, "H137": 0.67, "Si153": 3.23, "O154": -1.39}, "gap_eV": {"r²SCAN+rVV10": 5.2, "HSE06-D3(BJ)": 5.94}, "dipole_e_Å": 0.47}, {"state": "intermediate 2", "is": "a minimum", "energy_eV": 1.03, "lengths_Å": {"H137–O154": 1.01, "Si153–O128": 1.67, "O116–H137": 1.65, "Si153–O154": 2.05, "H135–O116": 0.98, "O128–H135": 2.17}}, {"state": "saddle 3", "is": "a saddle", "energy_eV": 1.05, "lengths_Å": {"H137–O154": 1.0, "Si153–O128": 1.64, "O116–H137": 1.74, "Si153–O154": 2.32, "H135–O116": 0.98, "O128–H135": 2.16}, "angles_deg": {"O116–H137–O154": 162, "Si153–O154–H137": 102, "O154–Si153–O128": 79, "H135–O128–Si153": 97}, "stiff_vibrations_per_cm": [1656, 3164, 3545, 3715, 3782, 3829], "bonded_neighbours_Å": {"O116": "H135 0.98, Al112 1.84, Al102 1.95", "O128": "Si153 1.64, Al109 1.82, Al100 2.00", "H135": "O116 0.98", "H137": "O154 1.00", "Si153": "O128 1.64, O159 1.66, O114 1.67, O156 1.68", "O154": "H155 0.96, H137 1.00"}, "bader_charges_e": {"O116": -1.49, "O128": -1.65, "H135": 0.65, "H137": 0.66, "Si153": 3.21, "O154": -1.3}, "gap_eV": {"r²SCAN+rVV10": 5.09, "HSE06-D3(BJ)": 5.78}, "dipole_e_Å": 0.58}, {"state": "the path's end", "is": "a minimum", "energy_eV": 0.73, "lengths_Å": {"H137–O154": 0.98, "Si153–O128": 1.6, "O116–H137": 1.87, "Si153–O154": 3.8, "H135–O116": 0.97, "O128–H135": 2.18}, "stiff_vibrations_per_cm": [1668, 3502, 3651, 3737, 3819, 3823], "bonded_neighbours_Å": {"O116": "H135 0.97, Al112 1.81, Al102 1.91", "O128": "Si153 1.60, Al109 1.83, Al100 2.10", "H135": "O116 0.97", "H137": "O154 0.98", "Si153": "O128 1.60, O114 1.62, O156 1.66, O159 1.67", "O154": "H155 0.97, H137 0.98"}, "bader_charges_e": {"O116": -1.5, "O128": -1.65, "H135": 0.66, "H137": 0.66, "Si153": 3.21, "O154": -1.31}, "gap_eV": {"r²SCAN+rVV10": 4.98, "HSE06-D3(BJ)": 5.64}, "dipole_e_Å": 0.63}, {"state": "the surface after the step", "is": "a minimum", "lengths_Å": {"Si153–O128": 1.6, "H135–O116": 0.97, "O128–H135": 2.16}, "stiff_vibrations_per_cm": [3692, 3827, 3847], "bonded_neighbours_Å": {"O116": "H135 0.97, Al112 1.80, Al102 1.90", "O128": "Si153 1.60, Al109 1.83, Al100 2.12", "H135": "O116 0.97", "Si153": "O128 1.60, O114 1.63, O156 1.65, O159 1.67"}, "bader_charges_e": {"O116": -1.51, "O128": -1.65, "H135": 0.66, "Si153": 3.21}, "gap_eV": {"r²SCAN+rVV10": 4.92, "HSE06-D3(BJ)": 5.59}, "band_edges_from_the_vacuum_eV": {"r²SCAN+rVV10": {"highest_filled": -5.6, "lowest_empty": -0.68}, "HSE06-D3(BJ)": {"highest_filled": -6.37, "lowest_empty": -0.78}}, "dipole_e_Å": 0.82}, {"state": "the leaving gas", "is": "a molecule of H₂O", "lengths_Å": {"H137–O154": 0.96}, "stiff_vibrations_per_cm": [1634, 3779, 3883], "bonded_neighbours_Å": {"H137": "O154 0.96", "O154": "H137 0.96, H155 0.96"}, "bader_charges_e": {"H137": 0.61, "O154": -1.22}, "homo_lumo_gap_eV": {"r²SCAN+rVV10": 7.2, "HSE06-D3(BJ)": 7.96}}]}, "structures": {"about": "Positions in Å of the reacting groups and the atoms that hold them, with the vacuum along +z. The slab is periodic in its plane, so two bonded atoms may be printed a cell apart. The minima and saddles are r²SCAN+rVV10's.", "the path's start": "Al100 1.81 5.16 11.42; Al102 6.29 3.63 11.38; Al109 3.57 3.11 11.71; Al112 7.16 6.24 11.71; O114 1.66 6.69 12.75; O116 6.03 5.12 12.60; O128 3.18 4.62 12.62; H135 3.94 5.22 12.65; H137 6.42 4.84 13.44; Si153 1.75 6.78 14.36; O154 3.26 6.51 14.99; H155 3.48 7.16 15.66; O156 1.32 8.29 14.85; O159 0.74 5.65 15.00", "saddle 1": "Al100 1.80 5.20 11.37; Al102 6.29 3.57 11.34; Al109 3.57 3.14 11.73; Al112 7.14 6.26 11.69; O114 1.81 6.51 12.74; O116 5.82 5.15 12.55; O128 3.38 4.75 12.59; H135 4.67 5.13 12.46; H137 5.84 5.09 13.53; Si153 2.85 5.79 13.95; O154 4.31 5.23 14.75; H155 4.47 5.81 15.50; O156 3.00 7.25 14.84; O159 1.70 4.88 14.77", "saddle 2": "Al100 1.78 5.17 11.39; Al102 6.28 3.60 11.35; Al109 3.56 3.15 11.74; Al112 7.21 6.28 11.70; O114 1.79 6.54 12.77; O116 5.90 5.22 12.60; O128 3.18 4.67 12.59; H135 5.10 5.70 12.25; H137 5.43 5.12 13.61; Si153 2.85 5.71 13.88; O154 4.45 5.12 14.57; H155 4.70 5.69 15.30; O156 3.17 7.12 14.81; O159 1.75 4.87 14.84", "saddle 3": "Al100 1.76 5.17 11.34; Al102 6.29 3.63 11.41; Al109 3.57 3.15 11.75; Al112 7.19 6.24 11.72; O114 1.72 6.56 12.76; O116 6.00 5.15 12.60; O128 3.19 4.68 12.65; H135 5.14 5.57 12.41; H137 5.24 4.90 14.14; Si153 2.66 5.70 13.84; O154 4.54 4.77 14.84; H155 4.76 5.40 15.54; O156 3.25 6.93 14.82; O159 1.68 4.83 14.86", "the path's end": "Al100 1.76 5.16 11.30; Al102 6.29 3.63 11.42; Al109 3.59 3.12 11.75; Al112 7.18 6.24 11.71; O114 1.74 6.60 12.80; O116 6.07 5.13 12.60; O128 3.19 4.61 12.74; H135 5.17 5.51 12.61; H137 6.23 4.37 14.29; Si153 2.57 5.64 13.81; O154 5.76 4.00 15.07; H155 5.11 4.69 15.24; O156 3.71 6.27 14.84; O159 1.48 4.98 14.87"}, "run_times": ["search for the lowest product with the learned potential PET-MAD and D3(BJ), 5 runs (159 to 162 atoms): 523 to 725 s each on 16 vCPUs (AMD EPYC, Intel Xeon).", "first guesses at the step's saddles with the learned potential PET-MAD and D3(BJ), 5 runs (159 to 162 atoms): 330 to 719 s each on 16 vCPUs (AMD EPYC, Intel Xeon).", "relaxations with a learned potential, and not DFT, 5 runs (157 to 160 atoms): 21 to 42 s each on one shared H100.", "checks of the proposed structures with the learned potential PET-MAD and D3(BJ), 6 runs (159 to 162 atoms): 29 to 195 s each on 8 vCPUs (AMD EPYC, Intel Xeon).", "r²SCAN+rVV10 relaxation in VASP, with the learned potential PET-MAD choosing the steps (154 atoms): 700 s on 16 vCPUs (AMD EPYC).", "r²SCAN+rVV10 single point in VASP, after a rough start in RPBE, 35 runs (154 to 160 atoms): 226 to 1,669 s each on 32 vCPUs (AMD EPYC, Intel Xeon).", "r²SCAN+rVV10 relaxation of a molecule in VASP, with the learned potential PET-MAD choosing the steps, 3 runs (3 to 5 atoms): 92 to 163 s each on 8 vCPUs (AMD EPYC, Intel Xeon).", "r²SCAN+rVV10 single point of a molecule in VASP, after a rough start in RPBE, 3 runs (3 to 5 atoms): 86 to 107 s each on 8 vCPUs (AMD EPYC, Intel Xeon).", "r²SCAN+rVV10 relaxation in VASP, with the learned potential PET-MAD choosing the steps, 27 runs (157 to 160 atoms): 302 to 987 s each on 32 vCPUs (AMD EPYC, Intel Xeon).", "relaxations with the learned potential PET-MAD and D3(BJ), 5 runs (157 to 160 atoms): 205 to 275 s each on 16 vCPUs (AMD EPYC, Intel Xeon).", "search for the step's paths with the learned potential PET-MAD and D3(BJ) (160 atoms): 12,471 s on 16 vCPUs (AMD EPYC).", "searches for saddles and their ends with a learned potential, and not DFT, 3 runs (160 atoms): 37 to 246 s each on one shared H100.", "turning groups about their bonds, with no energies: 2 s on 4 vCPUs (AMD EPYC).", "r²SCAN+rVV10 search for saddles and their ends in VASP, with the learned potential PET-MAD choosing the steps (160 atoms): 27,050 s on 32 vCPUs (Intel Xeon).", "rev-vdW-DF2 single point in VASP, after a rough start in RPBE, 7 runs (157 to 160 atoms): 264 to 1,035 s each on 16 vCPUs (AMD EPYC, Intel Xeon).", "RPBE single point in VASP, after a rough start in RPBE, 7 runs (157 to 160 atoms): 207 to 895 s each on 16 vCPUs (AMD EPYC, Intel Xeon).", "HSE06-D3(BJ) single point in VASP, after a rough start in RPBE, 7 runs (157 to 160 atoms): 542 to 1,212 s each on 32 vCPUs (AMD EPYC, Intel Xeon).", "rev-vdW-DF2 single point of a molecule in VASP, after a rough start in RPBE (3 atoms): 40 s on 8 vCPUs (AMD EPYC).", "RPBE single point of a molecule in VASP, after a rough start in RPBE (3 atoms): 20 s on 8 vCPUs (AMD EPYC).", "HSE06-D3(BJ) single point of a molecule in VASP, after a rough start in RPBE (3 atoms): 20 s on 8 vCPUs (Intel Xeon).", "r²SCAN+rVV10 force constants by finite differences in VASP, 6 runs (157 to 160 atoms): 7,243 to 13,745 s each on 32 vCPUs (AMD EPYC, Intel Xeon).", "r²SCAN+rVV10 force constants by finite differences in VASP (3 atoms): 320 s on 8 vCPUs (Intel Xeon)."]}